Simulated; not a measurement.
{"formula": "RbTlF4", "space_group": "Pbcm", "property": "Pockels effect", "method": {"name": "the symmetry of the structure as r²SCAN relaxed it, within 0.03 Å", "program": "dft", "known_error": "It is exact for that structure, but the relaxation can lose a weak distortion, and can't find one that the starting structure's symmetry forbids."}, "notes": ["The values leave out spin–orbit coupling.", "The remaining notes are on the crystal's structure and ground state.", "The crystal's relaxation began in space group Pca2_1 with 24 atoms in the primitive cell, and ended within 0.03 Å of the higher symmetry of space group Pbcm.", "The gap of a halide in r²SCAN is typically 25 to 35% too narrow, by our tests."], "caution": "The crystal's structure or ground state is in some doubt; see the notes after the results.", "structure": {"cell": {"a": 6.226, "b": 8.295, "c": 8.429}, "sites": [["Rb", "4d", 0.4841, 0.1892, 0.25], ["Tl", "4a", 0, 0, 0], ["F", "4c", 0.1417, 0.25, 0], ["F", "4d", 0.1132, 0.5258, 0.25], ["F", "8e", 0.3017, 0.5772, 0.5671]], "relaxed_in": "r²SCAN", "starting_structure": "a calculated one from the Materials Project"}, "values": {"largest_r_pm_per_V": 0.0, "largest_n3r_pm_per_V": 0.0, "largest_n3r_over_the_permittivity_along_the_field_pm_per_V": 0.0}, "ground_state": {"method": "r²SCAN", "program": "dft", "energy_above_hull_meV_per_atom": 0, "magnetic_order": "none"}, "notes_on_the_results": {"notes": ["It is zero, since the crystal has an inversion centre.", "The remaining notes are on the crystal's structure and ground state.", "Learned potentials relaxed some other structures of this formula and put them higher, and DFT didn't calculate them, so one may still be lower."]}}